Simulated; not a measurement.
{"formula": "Na3Tl3VI8", "space_group": "R-3m", "property": "magnetic ground state among collinear orders", "method": {"name": "r²SCAN+U+rVV10 (U = 1 eV on V)", "program": "dft", "known_error": "On oxides and halides with a U in our tests, it told rightly whether a magnet has a net moment or is an antiferromagnet in 158 of 184, missed measured ordered moments by 0.3 μB on average, and gave an order to 10 of 11 that really have none. Its competing phases and elements may have used any of our builds. Put on one zero, their energies agreed within 0.13 meV per atom in nine of ten, but about one magnetic run in fifty ended in another state."}, "notes": ["The moments are spins alone, and a site's is that within a sphere whose radius is about 0.4 of its atom's shortest bond.", "The values with spin–orbit coupling rest on a further run, with no atom moved and the spins started along c. All the others leave it out.", "In our tests on five chlorides and bromides, the gap in r²SCAN with a U was up to 1.5 eV too narrow.", "With spin–orbit coupling a gap in r²SCAN+U+rVV10 is usually too narrow, so it needn't be nearer the real one than the gap without."], "caution": "Some of these results are doubtful; see the notes after them.", "values": {"magnetic_order": "antiferromagnetic", "kind_of_order_is_decided_in_this_method": false, "net_moment_μB_per_formula_unit": 0.0, "site_moments_μB": {"V": [2.73, -2.73]}, "with_spin_orbit": {"sizes_of_spin_moments_μB": {"V": 2.73}}, "without_it_on_the_same_k_points": {"sizes_of_spin_moments_μB": {"V": 2.73}}, "list_of_orders": [{"order": "the ground state's order (spins opposed in 2/3 of the V–V pairs at 9.08 Å and 2/3 at 9.63 Å)", "energy_meV_per_magnetic_atom": -0.3}, {"order": "spins opposed in 2/3 of the V–V pairs at 9.08 Å and 1/3 at 9.63 Å", "energy_meV_per_magnetic_atom": -0.3}, {"order": "spins opposed in none of the V–V pairs at 9.08 Å and all at 9.63 Å", "energy_meV_per_magnetic_atom": -0.2}, {"order": "parallel spins", "energy_meV_per_magnetic_atom": 0}]}, "structure": {"cell": {"a": 9.076, "c": 24.224}, "sites": [["Na", "9d", 0.5, 0, 0.5], ["Tl", "9e", 0.5, 0, 0], ["V", "3b", 0, 0, 0.5], ["I", "6c", 0, 0, 0.2405], ["I", "18h", 0.1534, 0.8466, 0.5683]], "relaxed_in": "r²SCAN+U+rVV10 (U = 1 eV on V)", "starting_structure": "a calculated one from the Alexandria database"}, "ground_state": {"method": "r²SCAN+U+rVV10", "program": "dft", "energy_above_hull_meV_per_atom": 42}, "notes_on_the_results": {"notes": ["By their coarse meshes of k-points, the list's energies can be several meV off.", "The magnetic order is undecided, since the lowest states are too close to rank with confidence. One of them has a net moment of 3.0 μB per formula unit, and the values are for another. Spins are opposed in 2/3 of the V–V pairs at 9.08 Å and in 2/3 at 9.63 Å. The spins form alternating (012) layers, 6.6 Å apart. With its spins parallel, the net moment is 3.00 μB per formula unit, which counts the spin outside the spheres too. The spins lie 9.1 Å or more apart and hardly couple, so they would be paramagnetic at all but the lowest temperatures.", "This is the lowest state found from five collinear starts. The list's distances and energies, per V, are from rougher runs with fewer k-points, on the structure relaxed from parallel spins. With the full k-points, and relaxed only where that promised a gain, this state lies 0.3 meV per V below parallel spins. Relaxing this order promised next to no gain, so its structure is the one to which the parallel start relaxed. The gap depends on the order: in r²SCAN+U+rVV10 and on the same k-points, another state, with a net moment of 3.0 μB per formula unit, has a gap that is 0.10 eV narrower. In the rougher runs, an opposed order at −0.2 meV per V has a gap in r²SCAN+U+rVV10 that is 0.21 eV wider than parallel spins'. The list leaves out the state without moments, which lies at +3068.", "The ground state's band edges weren't searched for again with spin–orbit coupling, so its gap with that may be too wide."]}}